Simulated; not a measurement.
{"formula": "CsFe2PdBr8", "space_group": "P1", "property": "magnetic ground state among collinear orders", "method": {"name": "r²SCAN+U+rVV10 (U = 2.5 eV on Fe)", "program": "dft", "known_error": "On oxides and halides with a U in our tests, it told rightly whether a magnet has a net moment or is an antiferromagnet in 158 of 184, missed measured ordered moments by 0.3 μB on average, and gave an order to 10 of 11 that really have none. Its competing phases and elements may have used any of our builds. Put on one zero, their energies agreed within 0.13 meV per atom in nine of ten, but about one magnetic run in fifty ended in another state."}, "notes": ["The moments are spins alone, and a site's is that within a sphere whose radius is about 0.4 of its atom's shortest bond.", "A label such as Fe2 counts that element's sites, in the structure's order.", "With a U, an order of the d orbitals can distort a crystal far more than it really does."], "caution": "Some of these results are doubtful; see the notes after them.", "values": {"magnetic_order": "ferrimagnetic", "kind_of_order_is_decided_in_this_method": true, "net_moment_μB_per_formula_unit": 7.0, "magnetisation_T": 0.21, "site_moments_μB": {"Fe2": 3.81, "Fe1": 3.49, "Pd": -0.98, "Br7": 0.07, "Br2": -0.06, "Br5": 0.13, "Br4": 0.03, "Br1": 0.05, "Br8": -0.08, "Br3": -0.08, "Br6": 0.05}, "list_of_orders": [{"order": "parallel spins on Fe2 and Fe1 with Pd opposed", "energy_meV_per_magnetic_atom": 0}, {"order": "spins opposed in none of the Fe1–Fe2 pairs at 4.99 Å, none at 5.80 Å and all at 5.91 Å", "energy_meV_per_magnetic_atom": 1.2}, {"order": "spins opposed in half of the Fe1–Fe2 pairs at 4.99 Å, half at 5.80 Å and half at 5.91 Å", "energy_meV_per_magnetic_atom": 10.8}, {"order": "spins opposed in half of the Fe1–Fe2 pairs at 4.99 Å, none at 5.80 Å and half at 5.91 Å", "energy_meV_per_magnetic_atom": 11.5}, {"order": "spins opposed in all of the Fe1–Fe2 pairs at 4.99 Å, none at 5.80 Å and none at 5.91 Å", "energy_meV_per_magnetic_atom": 21}]}, "structure": {"cell": {"a": 6.531, "b": 6.535, "c": 9.81, "alpha": 81.12, "beta": 80.89, "gamma": 68.87}, "sites": [["Cs", "1a", 0, 0, 0], ["Fe", "1a", 0.3771, 0.3779, 0.2901], ["Fe", "1a", 0.6017, 0.6012, 0.6913], ["Pd", "1a", 0.9981, 0.9971, 0.4917], ["Br", "1a", 0.2123, 0.709, 0.6905], ["Br", "1a", 0.2338, 0.2332, 0.5135], ["Br", "1a", 0.2854, 0.7847, 0.2994], ["Br", "1a", 0.3235, 0.3328, 0.0619], ["Br", "1a", 0.6762, 0.678, 0.8995], ["Br", "1a", 0.7092, 0.2118, 0.6913], ["Br", "1a", 0.7564, 0.7547, 0.4862], ["Br", "1a", 0.7835, 0.2836, 0.3009]], "relaxed_in": "r²SCAN+U+rVV10 (U = 2.5 eV on Fe)", "starting_structure": "a calculated one from the Alexandria database"}, "ground_state": {"method": "r²SCAN+U+rVV10", "program": "dft", "energy_above_hull_meV_per_atom": 98}, "notes_on_the_results": {"notes": ["By their coarse meshes of k-points, the list's energies can be several meV off.", "The crystal's structure is within 0.1 Å of space group Cm.", "The crystal's relaxation began in space group C2/m with 12 atoms in the primitive cell, and didn't keep that symmetry.", "Spins are opposed in all of the Fe1–Pd pairs at 4.19 Å and in all of the Fe2–Pd pairs at 4.35 Å.", "This is the lowest state found from 21 collinear starts. The list's distances and energies, per Fe or Pd atom, are from rougher runs with fewer k-points, on the structure relaxed from parallel spins. With the full k-points, and relaxed only where that promised a gain, the best other state whose large spins aren't parallel lies 1.2 meV per Fe or Pd atom higher. The list leaves out further states, from +21 up.", "The electrons with a U may settle in several states, and this is the lowest that a search found in this cell. The orbitals with a U have less symmetry than the starting structure, and the atoms were free to follow. A run that starts from free atoms' orbitals, with high parallel spins, ends instead in another insulating state. That lies 10 meV per atom above the lowest state that a search of the orbitals finds, with both on a starting guess that a learned potential had relaxed and DFT hadn't.", "The crystal has moments on Pd, which has no U, and in our tests on such compounds the gap in r²SCAN+U+rVV10 was typically a third of HSE06's."]}}